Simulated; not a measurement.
{"formula": "Y2Ni3Cu4", "space_group": "Fmmm", "property": "Bader charges", "method": {"name": "r²SCAN, with Bader's analysis of the density", "program": "our DFT code", "known_error": "In our tests on over 100 crystals, our DFT code's and VASP's mean charges of an element differed by 0.01 e in the median, and by about 0.3 e at most, in perchlorates, where our DFT code's match a calculation with all the electrons."}, "notes": ["A Bader charge is not an oxidation state: in a salt it's usually smaller, and in an alloy it also counts how the atoms share the space.", "Our own script averages the atoms' charges, and gives any maximum of the density on a bond between two like atoms of a non-metal or metalloid to those atoms.", "Electrons between the atoms, as in an electride, count as an atom's unless the density has a maximum there."], "values": {"mean_charges_e": {"Y": 1.62, "Ni": -0.48, "Cu": -0.45}, "mean_basin_volumes_Å3": {"Y": 14.2, "Ni": 13.6, "Cu": 15.2}}, "structure": {"cell": {"a": 4.838, "b": 8.613, "c": 12.482}, "sites": [["Y", "8i", 0, 0, 0.3688], ["Ni", "4a", 0, 0, 0], ["Ni", "8e", 0.25, 0.25, 0], ["Cu", "16m", 0, 0.1711, 0.1672]], "relaxed_in": "r²SCAN", "starting_structure": "a calculated one from the Alexandria database"}, "ground_state": {"method": "r²SCAN", "program": "our DFT code", "energy_above_hull_meV_per_atom": 9, "magnetic_order": "none"}, "run_times": {"this_property": ["Our DFT code, r²SCAN single point with Bader charges (9 atoms, 640 k-points): 48 s on 4 vCPUs (AMD EPYC)."]}}